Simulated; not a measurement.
{"formula": "Ni7ZnSb2As2", "space_group": "I4/mmm", "property": "Bader charges", "method": {"name": "r²SCAN, with Bader's analysis of the density", "program": "our DFT code", "known_error": "In our tests on over 100 crystals, our DFT code's and VASP's mean charges of an element differed by 0.01 e in the median, and by about 0.3 e at most, in perchlorates, where our DFT code's match a calculation with all the electrons."}, "notes": ["Sites are numbered by element in the order of the structure's list, and are given only where an element's atoms differ by 0.05 e or more.", "A Bader charge is not an oxidation state: in a salt it's usually smaller, and in an alloy it also counts how the atoms share the space.", "Our own script averages the atoms' charges, and gives any maximum of the density on a bond between two like atoms of a non-metal or metalloid to those atoms.", "Electrons between the atoms, as in an electride, count as an atom's unless the density has a maximum there.", "The values leave out spin–orbit coupling."], "values": {"mean_charges_e": {"Ni": -0.08, "Zn": 0.29, "Sb": 0.26, "As": -0.13}, "charges_of_unlike_sites_e": {"Ni1": -0.13, "Ni2": -0.17, "Ni3": -0.02}, "mean_basin_volumes_Å3": {"Ni": 12.3, "Zn": 10.8, "Sb": 22.2, "As": 20.2}}, "structure": {"cell": {"a": 3.591, "c": 28.158}, "sites": [["Ni", "2a", 0, 0, 0], ["Ni", "4e", 0, 0, 0.1955], ["Ni", "8g", 0, 0.5, 0.0621], ["Zn", "2b", 0, 0, 0.5], ["Sb", "4e", 0, 0, 0.2881], ["As", "4e", 0, 0, 0.113]], "relaxed_in": "r²SCAN", "starting_structure": "a calculated one from the Alexandria database"}, "ground_state": {"method": "r²SCAN", "program": "our DFT code", "energy_above_hull_meV_per_atom": 90, "magnetic_order": "none"}, "run_times": {"this_property": ["Our DFT code, r²SCAN single point with Bader charges (12 atoms, 484 k-points): 82 s on 4 vCPUs (Intel Xeon)."]}}